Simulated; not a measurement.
{"formula": "C22H34MnN6O12", "space_group": "P-1", "property": "relaxed structure and formation energy", "method": {"name": "r²SCAN+rVV10", "program": "dft", "known_error": "On molecular and organic crystals with hydrogen in our tests, none with a Hubbard U, it put 14 formation energies 0.1 eV per atom below their measured enthalpies, and made volumes 5% too small, on average. Its competing phases and elements may have used any of our builds. Put on one zero, their energies agreed within 0.13 meV per atom in nine of ten, but about one magnetic run in fifty ended in another state."}, "notes": ["The hull is built from a list of measured and predicted phases of these elements, in the same method. Most of those were relaxed by a learned potential and then loosely by DFT, which in a few left the potential's cell as it was.", "In our tests the cohesive energies of 22 transition metals missed by 0.4 eV per atom on average, and a compound carries its elements' errors in proportion.", "The formation energy leaves out zero-point energy, which matters with so much hydrogen, and in our tests those of compounds rich in N–H bonds lay 0.06 to 0.19 eV per atom below their measured enthalpies.", "An organic compound can lie far above the hull and still keep, since its bonds change only over high barriers.", "The groups are judged by their atoms' distances, and leave out bonds to metals.", "A label such as N1 counts that element's sites, in the structure's order.", "The formation energy is relative to N₂ molecules, H₂ molecules, antiferromagnetic δ-Mn (lower in r²SCAN+rVV10 than its usual form), graphite and O₂ molecules.", "Our list of phases has no other structure of this formula, so none was compared.", "Without a U, the gap in r²SCAN+rVV10 of a compound with moments on an open d shell can be several times too narrow.", "r²SCAN+rVV10 can choose the wrong magnetic order, or give one to a crystal that really has none."], "caution": "Some of these results are doubtful; see the notes after them.", "values": {"formation_energy_eV_per_atom": -0.483, "energy_above_hull_meV_per_atom": 138, "cohesive_energy_eV_per_atom": 4.69, "band_gap_eV": 1.13, "gap_is_direct": false, "least_direct_gap_eV": 1.15, "density_g_per_cm3": 1.62, "volume_Å3_per_atom": 8.61, "magnetic_order": "ferromagnetic", "kind_of_order_is_decided_in_this_method": false, "net_moment_μB_per_formula_unit": 5.0, "covalent_groups_of_non_metals_per_formula_unit": {"C22H22N6O6": 1, "H2O": 6}, "dimensions_of_bonding": 2, "is_polar": false, "nearest_neighbours_Å": {"H–O": 0.97, "N–H": 1.02, "H–C": 1.08, "C–O": 1.24, "N–C": 1.32, "C–C": 1.37, "Mn–O": 2.19}, "neighbours": {"N1": "2 C at 1.32 and 1.38 Å (106° apart) and 1 Mn at 2.20 Å", "N2": "3 C (1 at 1.35, 1 at 1.37 and 1 at 1.46 Å)", "N3": "1 H at 1.02 Å and 2 C at 1.34 and 1.45 Å (C–N–C 123°)", "H1, H2, H3, H4, H5, H6, H7, H8, H9 and H11": "1 C at 1.08 to 1.10 Å", "H10": "1 O at 0.98 Å, facing 1 O at 2.02 Å (O–H···O 169°)", "H12, H13, H14 and H15": "1 O at 0.97 to 0.98 Å, facing 1 O at 1.78 to 1.81 Å (O–H···O 157 to 166°)", "H16": "1 O at 0.99 Å, facing 1 O at 1.72 Å (O–H···O 172°)", "H17": "1 N at 1.02 Å, facing 1 O at 2.06 Å (N–H···O 165°)", "Mn": "4 O at 2.19 Å and 2 N at 2.20 Å [MnO₄N₂ octahedron, angles 87 to 93°]", "C1": "1 H at 1.08 Å and 2 N at 1.32 and 1.35 Å (N–C–N 111°)", "C2 and C7": "3 C at 1.39 to 1.50 Å", "C3": "2 H at 1.09 and 1.10 Å (107° apart) and 2 C at 1.52 Å (C–C–C 114°)", "C4": "1 H at 1.08 Å and 2 C at 1.39 Å (C–C–C 122°)", "C5 and C10": "2 H at 1.09 Å (108° apart), 1 N at 1.45 to 1.46 Å and 1 C at 1.52 Å (N–C–C 113°)", "C6": "2 O at 1.25 and 1.27 Å (126° apart) and 1 C at 1.50 Å", "C8 and C9": "1 H at 1.08 Å, 1 C at 1.37 Å and 1 N at 1.37 to 1.38 Å (C–C–N 106 to 109°)", "C11": "1 O at 1.24 Å, 1 N at 1.34 Å and 1 C at 1.49 Å", "O1": "1 C at 1.27 Å and 1 Mn at 2.19 Å (C–O–Mn 130°)", "O2 and O4": "1 C at 1.24 to 1.25 Å", "O3": "2 H at 0.98 Å (106° apart) and 1 Mn at 2.19 Å", "O5 and O6": "2 H at 0.97 to 0.99 Å (106 to 108° apart)"}, "lowest_mixture_of_other_formulas": [{"formula": "NH3·H2O", "space_group": "Pbca", "share_of_atoms": 0.327, "formation_energy_eV_per_atom": -0.675}, {"formula": "(NH4)2CO3·H2O", "space_group": "Pnma", "share_of_atoms": 0.283, "formation_energy_eV_per_atom": -0.855, "structure_is_from": "OQMD"}, {"formula": "C", "share_of_atoms": 0.277}, {"formula": "H2O", "space_group": "R-3", "share_of_atoms": 0.06, "formation_energy_eV_per_atom": -1.067, "structure_is_from": "the Materials Project"}, {"formula": "MnO(OH)", "space_group": "P2_1/c", "share_of_atoms": 0.053, "formation_energy_eV_per_atom": -1.754, "structure_is_from": "the Materials Project"}], "energy_above_that_mixture_meV_per_atom": 138}, "structure": {"cell": {"a": 6.996, "b": 8.745, "c": 11.54, "alpha": 96.37, "beta": 99.88, "gamma": 109.28}, "sites": [["N", "2i", 0.0788, 0.2668, 0.0516], ["N", "2i", 0.1215, 0.5047, 0.1592], ["N", "2i", 0.4707, 0.7024, 0.4511], ["H", "2i", 0.0503, 0.3545, 0.7897], ["H", "2i", 0.0425, 0.5353, 0.6403], ["H", "2i", 0.1101, 0.7173, 0.8226], ["H", "2i", 0.0643, 0.6745, 0.4243], ["H", "2i", 0.1886, 0.1838, 0.3786], ["H", "2i", 0.2224, 0.7417, 0.2516], ["H", "2i", 0.2694, 0.5102, 0.5101], ["H", "2i", 0.3108, 0.3625, 0.9518], ["H", "2i", 0.3189, 0.4616, 0.3678], ["H", "2i", 0.2916, 0.0094, 0.271], ["H", "2i", 0.3625, 0.6614, 0.0886], ["H", "2i", 0.3709, 0.0577, 0.9583], ["H", "2i", 0.4256, 0.5859, 0.7611], ["H", "2i", 0.4255, 0.1544, 0.0901], ["H", "2i", 0.464, 0.7642, 0.7326], ["H", "2i", 0.4889, 1.0046, 0.7235], ["H", "2i", 0.4873, 0.7943, 0.5187], ["Mn", "1a", 0, 0, 0], ["C", "2i", 0.0157, 0.3406, 0.1358], ["C", "2i", 0.0764, 0.0261, 0.6242], ["C", "2i", 0.0904, 0.578, 0.3673], ["C", "2i", 0.1073, 0.1018, 0.4323], ["C", "2i", 0.0938, 0.6268, 0.2451], ["C", "2i", 0.1449, 0.0442, 0.7571], ["C", "2i", 0.1863, 0.1288, 0.5549], ["C", "2i", 0.2311, 0.3892, 0.0193], ["C", "2i", 0.2586, 0.5376, 0.0851], ["C", "2i", 0.2879, 0.5536, 0.426], ["C", "2i", 0.3756, 0.2771, 0.6081], ["O", "2i", -0.0019, 0.9713, 0.1861], ["O", "2i", 0.331, 0.0673, 0.8018], ["O", "2i", 0.3356, 0.0505, 0.0368], ["O", "2i", 0.3791, 0.3758, 0.6945], ["O", "2i", 0.4103, 0.6904, 0.7867], ["O", "2i", 0.432, 0.0469, 0.3203]], "relaxed_in": "r²SCAN+rVV10", "before_relaxation": {"source": "a measured one from the Crystallography Open Database", "space_group": "P-1", "cell": {"a": 7.225, "b": 9.021, "c": 11.662, "alpha": 97.09, "beta": 98.19, "gamma": 110.63}, "sites": [["N", "2i", 0.0781, 0.2657, 0.0484], ["N", "2i", 0.1302, 0.5053, 0.1544], ["N", "2i", 0.4763, 0.7024, 0.4466], ["H", "2i", 0.0121, 0.3504, 0.786], ["H", "2i", 0.0152, 0.5173, 0.645], ["H", "2i", 0.0778, 0.706, 0.8248], ["H", "2i", 0.0842, 0.6688, 0.4164], ["H", "2i", 0.1788, 0.1766, 0.3891], ["H", "2i", 0.2286, 0.733, 0.2505], ["H", "2i", 0.2683, 0.5184, 0.4939], ["H", "2i", 0.3006, 0.3699, 0.9524], ["H", "2i", 0.3119, 0.4738, 0.3662], ["H", "2i", 0.334, 0.009, 0.275], ["H", "2i", 0.3548, 0.6366, 0.0712], ["H", "2i", 0.358, 0.057, 0.965], ["H", "2i", 0.413, 0.599, 0.774], ["H", "2i", 0.415, 0.129, 0.078], ["H", "2i", 0.455, 0.746, 0.749], ["H", "2i", 0.464, 0.961, 0.694], ["H", "2i", 0.4872, 0.7813, 0.503], ["Mn", "1a", 0, 0, 0], ["C", "2i", 0.0239, 0.3448, 0.1338], ["C", "2i", 0.0711, 0.0244, 0.6228], ["C", "2i", 0.1037, 0.5836, 0.3631], ["C", "2i", 0.106, 0.1039, 0.434], ["C", "2i", 0.1119, 0.6307, 0.2427], ["C", "2i", 0.1388, 0.0394, 0.7548], ["C", "2i", 0.18, 0.1289, 0.5553], ["C", "2i", 0.2303, 0.3871, 0.0124], ["C", "2i", 0.2613, 0.5347, 0.0778], ["C", "2i", 0.292, 0.5585, 0.4199], ["C", "2i", 0.3685, 0.2781, 0.6099], ["O", "2i", 0.0006, 0.9777, 0.187], ["O", "2i", 0.3209, 0.0626, 0.7947], ["O", "2i", 0.3287, 0.0515, 0.0307], ["O", "2i", 0.369, 0.3745, 0.6948], ["O", "2i", 0.4072, 0.6868, 0.7945], ["O", "2i", 0.4392, 0.0568, 0.3229]]}}, "measured": ["Measured at 90 K: a = 7.225 Å, b = 9.021 Å, c = 11.662 Å, α = 97.09°, β = 98.19° and γ = 110.63° (Richards et al., Dalton transactions, 2012; COD 7018495). The relaxed volume is 6.6% smaller. In the measured cell, the relaxed fractional coordinates put every atom but H within 0.14 Å of its measured place, and every H within 0.46 Å. A measured place of H is often rough, above all where it was found with X-rays, which hardly see H and put it too near the atom that it is bonded to."], "notes_on_the_results": {"notes": ["DFT reaches this structure both by itself and after a learned potential has taken the relaxation's first steps. No distortion of lower symmetry was looked for, except any that an order of spins or orbitals brings, so the crystal may be unstable against one.", "Another state ties with parallel spins, which are shown by convention.", "Its volume ends 7% smaller than in the measured structure from which it began. The calculation leaves out thermal and zero-point expansion.", "The strongest bonds, judged by their lengths, form layers and separate H₂O groups, and the shortest contact between those is H–O at 1.72 Å. Between atoms other than H it is O–O at 2.70 Å.", "The magnetic order is undecided, since the lowest states are too close to rank with confidence.", "The gap depends on the order: in r²SCAN+rVV10 and on the same k-points, another state, with opposed spins and no net moment, has a gap that is 0.06 eV wider.", "The band gap runs from the top of the valence bands at the zone-boundary point k = (0.5, 0, 0) in the majority spin to the bottom of the conduction bands at the zone-boundary point k = (0.5, 0, −0.5) in the other. At their nearest, the two edges' k-points lie 0.28 Å⁻¹ apart. The least direct gap within one spin lies at the zone-boundary point k = (0.5, 0, 0). Here k is in the reciprocal axes of the conventional cell."]}, "run_times": {"relaxation_and_ground_state": ["The learned potential PET-OMat, first guess at the structure, which DFT may not use (75 atoms): 40 s on 4 vCPUs (AMD EPYC).", "r²SCAN+rVV10 single point, 18 runs (spin-polarised): from 10 s (75 atoms, 12 k-points, light settings) to 97 s (75 atoms, 72 k-points) on 16 vCPUs (AMD EPYC), summing to 7.3 min.", "r²SCAN+rVV10 relaxation, 6 runs (spin-polarised): from 22 s (75 atoms, 18 k-points, 2 steps) to 77 s (75 atoms, 18 k-points, 15 steps) on 16 vCPUs (AMD EPYC), summing to 5.7 min.", "r²SCAN+rVV10 single point with band energies, 2 runs (75 atoms, 72 k-points, spin-polarised): 1.7 min (bands at 67 k-points) and 2.2 min (bands at 96 k-points) on 16 vCPUs (AMD EPYC).", "Together these used 4.6 vCPU-hours."]}}